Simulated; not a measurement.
{"step": "Ru(cymene)(chd)* → Ru(chd)* + cymene*", "covered_by": "cymene*, 1 in the cell, or 0.6 a nm²", "abbreviations": {"cymene": "p-cymene, C10H14", "chd": "1,3-cyclohexadiene, C6H8"}, "face": "Ru(0001)", "about": "Part of a network of reactions for the thermal atomic layer deposition of Ru on itself. The slab was cut from the crystal at rev-vdW-DF2's lattice (a = 2.711, c = 4.276 Å), and is 6.4 Å thick, with its lowest 50% of atoms held. In rev-vdW-DF2's tests of this slab with Cl, CO and an adatom, a finer k-mesh than the energies' moved an energy of adsorption by up to 0.01 eV (0.5%), a wider cell (where the site was the same) by 0.01 eV (0.6%), and more held layers by 0.07 eV (3.3%), where the percentages are of those energies' mean size.", "method": "Plane-wave PAW DFT in our DFT code. rev-vdW-DF2 made the structures and vibrations, from starts that learned potentials proposed, and r²SCAN+rVV10, optB88-vdW and RPBE are single points on those structures. optB88-vdW is close kin to rev-vdW-DF2, so their agreement shows little. RPBE has no dispersion, so it binds large fragments too weakly, to the slab and to each other. A star marks what is adsorbed. Energies are electronic, with no zero-point energy unless they say so. PET-MAD ran with D3 dispersion. The slab is Ru100, with its lowest 50 atoms held, in a cell of 1.59 nm² by 27.5 Å, with a dipole correction. Its k-mesh is 2×2 shifted for structures and 3×3 shifted for energies, which are extrapolated from a Gaussian smearing of 0.2 eV. Each energy had a search for lower electronic states. rev-vdW-DF2's also tested for a magnet, and the other methods have spin only where it found one. In a bond or a structure the slab's atoms are marked (s) and the layer's (l), and z is from the slab's highest atom under the layer alone. Atoms count as bonded within 1.22 times the sum of their covalent radii plus 0.1 Å, and hollows of different stacking aren't told apart. Wavenumbers are with the slab held still, so by the reduced mass the stretch of a bond to one of its atoms is too low, by up to about half where that atom is much the lighter. The layer is held still too, so the stretch of a heavy atom's bond to one of its light atoms can be several times too low. The layer's copies are spectators, and whatever the equation names is added to them. Every structure has that same count, which stay whole on the slab but are arranged anew, and its energy is taken against the layer alone, as its own search arranged it, which needn't be the lowest way. What is added can squeeze the spectators into the rest of a small cell, which can cost more than on a wide face at this coverage. Only a metal atom that is added, bare or in a complex, may bond to spectators, and not if one of its ligands is their like. Any other bond to one counts as another species, and so as another step. Whether such a layer would form, or last at a process's temperature, isn't tested here. Each reactant and product is at its lowest found, in a cell of its own with the whole layer. But Ru(cymene)(chd)* was sought by landing the free molecule, so a lower form may lie behind a barrier. A path may pass through such a form, and the values still count from the given one.", "the_layer_alone_in_rev-vdW-DF2": {"copies_by_their_bonds": {"C to 1 Ru (×5); H to 1 Ru": 1}}, "search": "The learned potential PET-MAD began 32 scans, tried tops in 144 further arrangements of the spectators, and refined the lowest. DFT tried 2 of its lowest paths, and a lower one may exist. Moves between sites, of the spectators too, are taken to be faster than the step.", "known_errors": ["Against 15 barriers of small molecules on Ru, Rh, Ir and NiAl, derived from measurements (three are those of functionals that match molecular beams, one of them RPBE), the mean absolute error was 0.41 eV (46% of the mean size) in rev-vdW-DF2, 0.50 (55%) in r²SCAN+rVV10, 0.35 (39%) in optB88-vdW and 0.16 (18%) in RPBE. On average rev-vdW-DF2 put the 7 from the gas 0.56 eV (77%) too low, the 5 splittings on the surface 0.29 eV (31%) too low and the 3 recombinations 0.28 eV (22%) too high. In rev-vdW-DF2, 29 differences between them of over 0.2 eV (0.87 on average) were 58% off, and 86% had the right sign. So rev-vdW-DF2 missed our pass mark (0.2 eV and 25%, with differences under 50% off and 85% right in sign). RPBE met it. Trends between faces are barely tested. No measured case had a halogen, a precursor or a large ligand, or was on Mo or a silicide.", "In all 26 whole reactions that were checked against tabulated enthalpies (of metal halides, carbonyls and RuO₄), all four methods put the way from the gaseous precursor to the film too far uphill, by a mean 1.6 to 1.9 eV a molecule (47% to 57% of the mean size). Their spread doesn't show this error, and how it's shared among the steps is unknown.", "That check is of clean faces. Among spectators only two values were checked, water's binding among O on Ru and CO's barrier to burning among O on Rh (with 0.44 of a layer, against the measured 0.5), and the mean absolute error was 0.18 eV (20% of the mean size) in rev-vdW-DF2, 0.33 (37%) in r²SCAN+rVV10, 0.18 (21%) in optB88-vdW and 0.27 (30%) in RPBE. These are too few for a pass.", "A lower arrangement may exist. A fragment that is no step's reactant has seldom had such a start.", "Of 161 random states and tops on covered faces, a search twice as long from another seed found one lower by over 0.1 eV for 29 (18%), by 1.12 eV at most, and only a higher one for 25. It found one for 1 of the 2 that had none.", "In 14 random cases with no spin in the narrower cells, VASP's r²SCAN+rVV10 gave the saddles' heights over their two ends within 0.008 eV of this program's on average (1.0% of their mean size), and 0.04 eV at worst."], "outcome": "The top is a saddle that was converged on DFT's forces, with a negative curvature along its mode. DFT relaxations from its two sides gave the structures before and after it. Those could stop at 0.05 eV/Å, so either may be a shelf and no true minimum.", "top_above_the_reactants_eV": {"covered": {"rev-vdW-DF2": 0.96, "r²SCAN+rVV10": 0.99, "optB88-vdW": 0.94, "RPBE": 0.84, "range": "0.15 eV, 16% of their mean size (0.05 eV without RPBE)"}}, "top_above_the_free_molecule_eV": {"covered": {"rev-vdW-DF2": -0.54, "r²SCAN+rVV10": -0.95, "optB88-vdW": -0.58, "RPBE": 2.42, "range": "3.37 eV, 300% of their mean size (0.41 eV without RPBE)", "signs": "differ, but only by RPBE's"}}, "rates": {"about": "By transition-state theory, at kT/h over the highest in free energy of the top and the two sides, with no tunnelling, diffusion or count of equivalent paths. Where two fragments meet, a constant is per site, and is to be multiplied by both coverages. The adsorbate's atoms vibrate harmonically on a rigid slab, with imaginary modes and those under 50 cm⁻¹ raised to that, which understates the entropy of what is loosely bound. They leave out the layer's own vibrations and the entropy of its arrangements. The products apart have no energy here, so no rise to them is counted.", "°C": [200, 300, 400], "forward": {"rev-vdW-DF2_zero_point_change_to_the_top_eV": -0.07, "rev-vdW-DF2_prefactor_over_the_top_at_300_°C_per_s": "7.8e+12", "log10_rate_constant_per_s": {"rev-vdW-DF2": [3.4, 5.1, 6.3], "r²SCAN+rVV10": [3.0, 4.8, 6.0], "optB88-vdW": [3.6, 5.2, 6.4], "RPBE": [4.6, 6.1, 7.1], "range": [1.6, 1.3, 1.1], "range_without_RPBE": [0.6, 0.4, 0.4]}}, "from_the_gas": {"about": "Of an ideal gas that is trapped at every collision, and then either leaves or takes this step, on 15 sites a nm². It assumes a free way to where the path begins, which may be a ready hole in the layer, so the real chance may be orders of magnitude lower.", "collisions_per_site_and_s_at_10_Pa": [4500.0, 4100.0, 3800.0], "log10_chance_per_collision_if_the_way_in_is_free": {"rev-vdW-DF2": [0.0, -0.3, -0.8], "r²SCAN+rVV10": [0.0, 0.0, 0.0], "optB88-vdW": [0.0, -0.1, -0.5], "RPBE": [-30.3, -25.9, -22.8], "range": [30.3, 25.9, 22.8], "range_without_RPBE": [0.0, 0.3, 0.8]}}}, "in_rev-vdW-DF2": {"apart": {"Ru(cymene)(chd)*": "C to 1 Ru (×3); H to 1 Ru"}, "along_the_path": {"before": {"eV_against_the_top_on_the_structures_mesh": -0.33, "parting_Ru1–C9_Å": 2.19, "bonded": "C to 1 Ru (×4); H to 1 Ru; C to 2 Ru"}, "top": {"eV_against_the_top_on_the_structures_mesh": 0.0, "parting_Ru1–C9_Å": 2.19, "bonded": "C to 1 Ru (×5); H to 1 Ru"}, "after": {"eV_against_the_top_on_the_structures_mesh": -2.73, "parting_Ru1–C9_Å": 4.75, "bonded": "Ru to 3 Ru; C to 1 Ru (×4); H to 1 Ru"}}, "at_the_top": {"bonds_to_the_slab_Å": {"C6–Ru(s)": [2.14], "C7–Ru(s)": [2.42], "C9–Ru(s)": [2.2], "H13–Ru(s)": [1.97], "C22–Ru(s)": [2.2], "C24–Ru(s)": [2.49]}, "own_bonds_Å": {"C2–C6": 1.5, "Ru1–C7": 2.39, "C6–C7": 1.46, "Ru1–C9": 2.19, "C7–C9": 1.49, "C9–C11": 1.44, "C11–C12": 1.52, "C12–H13": 1.15, "C12–C14": 1.52, "C12–C18": 1.54, "C11–C22": 1.45, "C6–C24": 1.45, "C22–C24": 1.45, "Ru1–C26": 2.1, "Ru1–C28": 2.08, "C26–C28": 1.43, "Ru1–C30": 2.13, "C28–C30": 1.44, "C30–C32": 1.52, "C32–C35": 1.54, "Ru1–C38": 2.11, "C26–C38": 1.43, "C35–C38": 1.51}, "bader_charge_e": -0.45, "bader_charges_e": {"Ru1": 0.44, "C2": 0.02, "C6": -0.08, "C7": -0.23, "C9": -0.26, "C11": -0.05, "C12": 0.05, "C14": 0.01, "C18": 0.03, "C22": -0.11, "C24": -0.13, "C26": -0.11, "C28": -0.11, "C30": -0.09, "C32": 0.06, "C35": 0.05, "C38": -0.08}, "work_function_eV": {"the_layer_alone": 4.25, "with_it": 3.77}, "wavenumbers_cm-1": "56i 30 34 49 54 65 80 81 92 116 133 141 167 199 208 224 238 261 270 279 312 338 361 402 411 417 433 447 464 485 499 523 543 563 597 613 640 677 721 738 758 772 794 817 831 837 845 850 870 890 903 924 936 948 979 991 993 1001 1005 1022 1043 1055 1076 1090 1095 1115 1125 1145 1157 1190 1212 1216 1245 1247 1292 1303 1309 1328 1341 1344 1353 1356 1375 1378 1387 1401 1405 1405 1407 1411 1422 1431 1434 1444 1451 2309 2696 2759 2843 2860 2890 2902 2926 2932 2933 2933 2948 2958 2969 3002 3002 3004 3011 3023 3053 3069 3081", "to_the_nearest_spectators_Å": ["H17–H(l) 2.32"]}}, "notes": ["The clean face's top is no saddle.", "In RPBE the reactant lies above the free molecule at this structure, so barriers and rates from that state mean little there."], "doubts": ["The barrier to getting through the layer from the gas has no estimate here, and may be what limits this step."], "run_times": ["a search for a fragment's layers with the learned potential PET-MAD (244 atoms): 3,726 s on 16 vCPUs (AMD EPYC).", "anneals by molecular dynamics, and relaxations with a learned potential, and not DFT (124 atoms): 136 s on one shared H100.", "relaxations with a learned potential, and not DFT (124 atoms): 2 s on one shared H100.", "rev-vdW-DF2 relaxation of a slab in our DFT code, 5 runs (124 atoms): 252 to 509 s each on 16 vCPUs (AMD EPYC).", "a run of our DFT code that needed more memory (124 atoms): 637 s on 16 vCPUs (AMD EPYC).", "rev-vdW-DF2 single point on a slab in our DFT code, with a search for lower electronic states (124 atoms): 344 s on 32 vCPUs (AMD EPYC).", "a search for a fragment's poses with the learned potential PET-MAD (139 atoms): 688 s on 16 vCPUs (AMD EPYC).", "a search for a step's saddles with the learned potential PET-MAD, 2 runs (139 to 163 atoms): 3,392 to 5,668 s each on 16 vCPUs (AMD EPYC).", "a search for a fragment's poses among spectators with the learned potential PET-MAD (163 atoms): 530 s on 16 vCPUs (AMD EPYC).", "rev-vdW-DF2 search for a saddle and its ends in our DFT code, with the learned potential PET-MAD choosing the steps (163 atoms): 27,994 s on 16 vCPUs (Intel Xeon).", "rev-vdW-DF2 single point on a slab in our DFT code, with a search for lower electronic states, 3 runs (124 to 163 atoms): 166 to 1,267 s each on 16 vCPUs (AMD EPYC, Intel Xeon).", "r²SCAN+rVV10 single point on a slab in our DFT code, with a search for lower electronic states, 2 runs (124 to 163 atoms): 509 to 1,066 s each on 16 vCPUs (AMD EPYC, Intel Xeon).", "optB88-vdW single point on a slab in our DFT code, with a search for lower electronic states, 2 runs (124 to 163 atoms): 137 to 214 s each on 16 vCPUs (AMD EPYC).", "RPBE single point on a slab in our DFT code, with a search for lower electronic states, 2 runs (124 to 163 atoms): 121 to 279 s each on 16 vCPUs (Intel Xeon).", "rev-vdW-DF2 force constants of an adsorbate by finite differences in our DFT code, 7 runs (163 atoms): 1,767 to 5,484 s each on 16 vCPUs (AMD EPYC, Intel Xeon)."]}